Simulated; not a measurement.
{"formula": "Hf2Al4C5", "space_group": "R-3m", "property": "electric field gradients and quadrupole couplings", "method": {"name": "r²SCAN", "program": "dft", "known_error": "In our tests on 74 crystals, 83 quadrupole couplings of various elements lay typically 10% from the measured ones, and within 25% four times in five, though small ones can be far off."}, "notes": ["The gradients are for atoms at rest. Vzz is the tensor's principal value of largest size. A coupling is the size of eQVzz/h, for the isotope's tabulated quadrupole moment Q (Stone, IAEA, INDC(NDS)-0833, 2021). A site's number counts its element's sites in the structure's order.", "Spin–orbit coupling is left out, which can move the gradients at and beside Hf. In our tests it moved some heavy elements' by next to nothing, and Bi's in Bi₂Se₃ by over half."], "caution": "Some of these results are doubtful; see the notes after them.", "structure": {"cell": {"a": 3.32, "c": 40.822}, "sites": [["Hf", "6c", 0, 0, 0.366], ["Al", "6c", 0, 0, 0.0887], ["Al", "6c", 0, 0, 0.1892], ["C", "3a", 0, 0, 0], ["C", "6c", 0, 0, 0.136], ["C", "6c", 0, 0, 0.2671]], "relaxed_in": "r²SCAN", "starting_structure": "a calculated one from the Materials Project"}, "values": {"sites": {"Hf": {"Vzz_1e21_V_per_m2": 0.51, "asymmetry": 0.0, "isotope": "177Hf", "quadrupole_coupling_size_MHz": 41.3, "highest_NQR_line_MHz": 8.85}, "Al1": {"Vzz_1e21_V_per_m2": -3.36, "asymmetry": 0.0, "Vzz_axis": "along c (towards a neighbouring C)", "isotope": "27Al", "quadrupole_coupling_size_MHz": 11.9, "highest_NQR_line_MHz": 3.57}, "Al2": {"Vzz_1e21_V_per_m2": 4.87, "asymmetry": 0.0, "Vzz_axis": "along c (towards a neighbouring C)", "isotope": "27Al", "quadrupole_coupling_size_MHz": 17.3, "highest_NQR_line_MHz": 5.18}, "C1": {"Vzz_1e21_V_per_m2": -0.22, "asymmetry": 0.0}, "C2": {"Vzz_1e21_V_per_m2": 1.26, "asymmetry": 0.0}, "C3": {"Vzz_1e21_V_per_m2": -0.31, "asymmetry": 0.0}}}, "ground_state": {"method": "r²SCAN", "program": "dft", "energy_above_hull_meV_per_atom": 19, "magnetic_order": "none"}, "notes_on_the_results": {"notes": ["By Löwdin's projections, Al1's p orbital along the axis of Vzz holds 0.59 electrons, and the two across it 0.50 each on average; Al2's p orbital along the axis of Vzz holds 0.45 electrons, and the two across it 0.53 each on average. These counts move charge from anions to cations, so they compare only between sites with like neighbours, and to about 0.03 electron. In our tests an imbalance of under 0.2 electron followed the gradient poorly.", "At Hf, C1, C2 and C3, a coarser mesh of k-points may change the gradient by up to a quarter, or by 0.04 × 10²¹ V/m² where it is small."]}, "run_times": {"this_property": ["r²SCAN single point with electric field gradients (11 atoms, 1,600 k-points): 8 s on 16 vCPUs (AMD EPYC).", "r²SCAN single point with electric field gradients (11 atoms, 675 k-points): 12 s on 4 vCPUs (AMD EPYC).", "r²SCAN single point (11 atoms, 675 k-points): 14 s on 4 vCPUs (AMD EPYC).", "Together these used 3.9 vCPU-minutes."]}}